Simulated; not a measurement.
{"step": "Rh(hfac)(CO)2* → Rh(CF3C(O)CC(CF3)O)(CO)2* + H*", "covered_by": "hfac*, 2 in the cell, or 1.1 a nm²", "abbreviations": {"hfac": "hexafluoroacetylacetonate, C5HO2F6"}, "face": "Rh(211)", "about": "Part of a network of reactions for the thermal atomic layer deposition of Rh on itself. The slab was cut from the crystal at rev-vdW-DF2's lattice (a = 3.811 Å), and is 8.4 Å thick, with its lowest 50% of atoms held. It has (111) terraces three atoms wide, between (100) steps. In rev-vdW-DF2's tests of this slab with Cl, CO and an adatom, a finer k-mesh than the energies' moved an energy of adsorption by up to 0.02 eV (1.3%), a wider cell (where the site was the same) by 0.006 eV (0.4%), and more held layers by 0.03 eV (1.7%), where the percentages are of those energies' mean size. The clean slab has no moment in rev-vdW-DF2, but r²SCAN+rVV10 has a magnetic state that is 2 meV an atom lower, which isn't used.", "method": "Plane-wave PAW DFT in our DFT code. rev-vdW-DF2 made the structures and vibrations, from starts that learned potentials proposed, and r²SCAN+rVV10, optB88-vdW and RPBE are single points on those structures. optB88-vdW is close kin to rev-vdW-DF2, so their agreement shows little. RPBE has no dispersion, so it binds large fragments too weakly, to the slab and to each other. A star marks what is adsorbed. Energies are electronic, with no zero-point energy unless they say so. PET-MAD ran with D3 dispersion. The slab is Rh120, with its lowest 60 atoms held, in a cell of 1.78 nm² by 27.5 Å, with a dipole correction. Its k-mesh is 2×2 shifted for structures and 2×2 shifted for energies, which are extrapolated from a Gaussian smearing of 0.2 eV. Each energy had a search for lower electronic states. rev-vdW-DF2's also tested for a magnet, and the other methods have spin only where it found one. In a bond or a structure the slab's atoms are marked (s) and the layer's (l), and z is from the slab's highest atom under the layer alone. Atoms count as bonded within 1.22 times the sum of their covalent radii plus 0.1 Å, and hollows of different stacking aren't told apart. Wavenumbers are with the slab held still, so by the reduced mass the stretch of a bond to one of its atoms is too low, by up to about half where that atom is much the lighter. The layer is held still too, so the stretch of a heavy atom's bond to one of its light atoms can be several times too low. The layer's copies are spectators, and whatever the equation names is added to them. Every structure has that same count, which stay whole on the slab but are arranged anew, and its energy is taken against the layer alone, as its own search arranged it, which needn't be the lowest way. What is added can squeeze the spectators into the rest of a small cell, which can cost more than on a wide face at this coverage. Only a metal atom that is added, bare or in a complex, may bond to spectators, and not if one of its ligands is their like. Any other bond to one counts as another species, and so as another step. Whether such a layer would form, or last at a process's temperature, isn't tested here. Each reactant and product is at its lowest found, in a cell of its own with the whole layer. But Rh(hfac)(CO)2* was sought by landing the free molecule, so a lower form may lie behind a barrier. A path may pass through such a form, and the values still count from the given one.", "the_layer_alone_in_rev-vdW-DF2": {"copies_by_their_bonds": {"C to 1 Rh (×3); O to 1 Rh (×2)": 1, "C to 1 Rh (×2); O to 1 Rh (×2)": 1}}, "search": "The learned potential PET-MAD began 18 scans and 40 guesses with the bonds half made, tried tops in 64 further arrangements of the spectators, and refined the lowest. DFT tried 2 of its lowest paths, and a lower one may exist. Moves between sites, of the spectators too, are taken to be faster than the step.", "known_errors": ["Against 15 barriers of small molecules on Ru, Rh, Ir and NiAl, derived from measurements (three are those of functionals that match molecular beams, one of them RPBE), the mean absolute error was 0.41 eV (46% of the mean size) in rev-vdW-DF2, 0.50 (55%) in r²SCAN+rVV10, 0.35 (39%) in optB88-vdW and 0.16 (18%) in RPBE. On average rev-vdW-DF2 put the 7 from the gas 0.56 eV (77%) too low, the 5 splittings on the surface 0.29 eV (31%) too low and the 3 recombinations 0.28 eV (22%) too high. In rev-vdW-DF2, 29 differences between them of over 0.2 eV (0.87 on average) were 58% off, and 86% had the right sign. So rev-vdW-DF2 missed our pass mark (0.2 eV and 25%, with differences under 50% off and 85% right in sign). RPBE met it. Trends between faces are barely tested. No measured case had a halogen, a precursor or a large ligand, or was on Mo or a silicide.", "In all 26 whole reactions that were checked against tabulated enthalpies (of metal halides, carbonyls and RuO₄), all four methods put the way from the gaseous precursor to the film too far uphill, by a mean 1.6 to 1.9 eV a molecule (47% to 57% of the mean size). Their spread doesn't show this error, and how it's shared among the steps is unknown.", "That check is of clean faces. Among spectators only two values were checked, water's binding among O on Ru and CO's barrier to burning among O on Rh (with 0.44 of a layer, against the measured 0.5), and the mean absolute error was 0.18 eV (20% of the mean size) in rev-vdW-DF2, 0.33 (37%) in r²SCAN+rVV10, 0.18 (21%) in optB88-vdW and 0.27 (30%) in RPBE. These are too few for a pass.", "A lower arrangement may exist. A fragment that is no step's reactant has seldom had such a start.", "Of 161 random states and tops on covered faces, a search twice as long from another seed found one lower by over 0.1 eV for 29 (18%), by 1.12 eV at most, and only a higher one for 25. It found one for 1 of the 2 that had none.", "In 14 random cases with no spin in the narrower cells, VASP's r²SCAN+rVV10 gave the saddles' heights over their two ends within 0.008 eV of this program's on average (1.0% of their mean size), and 0.04 eV at worst."], "outcome": "The top is a saddle that was converged on DFT's forces, with a negative curvature along its mode. DFT relaxations from its two sides gave the structures before and after it. Those could stop at 0.05 eV/Å, so either may be a shelf and no true minimum.", "top_above_the_reactants_eV": {"clean": {"rev-vdW-DF2": 1.41, "r²SCAN+rVV10": 1.39, "optB88-vdW": 1.52, "RPBE": 1.71}}, "top_above_the_free_molecule_eV": {"clean": {"rev-vdW-DF2": -2.63, "r²SCAN+rVV10": -3.41, "optB88-vdW": -2.56, "RPBE": 0.2}}, "entrance": "PET-MAD pressed the molecule through the layer onto the slab and lifted it off in several ways, and DFT relaxed only the highest point of the lowest one or two, with the height of its centre held and springs that keep its bonds from stretching far, which can raise it. A point whose layer then moved by over 0.8 Å is passed over, so the easiest way in may be lower. It lay 7.2 Å from the slab, and at -0.06 eV against the free molecule in rev-vdW-DF2. So no clear barrier over the gas was seen, but the potential may hide one further in. The layer moved by up to 0.3 Å in that relaxation, so a point further in may lie higher.", "rates": {"about": "By transition-state theory, at kT/h over the highest in free energy of the top and the two sides, with no tunnelling, diffusion or count of equivalent paths. Where two fragments meet, a constant is per site, and is to be multiplied by both coverages. The adsorbate's atoms vibrate harmonically on a rigid slab, with imaginary modes and those under 50 cm⁻¹ raised to that, which understates the entropy of what is loosely bound. They leave out the layer's own vibrations and the entropy of its arrangements. The products apart have no energy here, so no rise to them is counted.", "°C": [200, 300, 400], "from_the_gas": {"about": "Of an ideal gas that is trapped at every collision, and then either leaves or takes this step, on 15 sites a nm². It assumes a free way to where the path begins, which may be a ready hole in the layer, so the real chance may be orders of magnitude lower.", "collisions_per_site_and_s_at_10_Pa": [4200.0, 3800.0, 3500.0], "log10_chance_per_collision_if_the_way_in_is_free": {"rev-vdW-DF2": [0.0, 0.0, 0.0], "r²SCAN+rVV10": [0.0, 0.0, 0.0], "optB88-vdW": [0.0, 0.0, 0.0], "RPBE": [-30.1, -25.7, -22.6], "range": [30.1, 25.7, 22.6], "range_without_RPBE": [0.0, 0.0, 0.0]}}}, "in_rev-vdW-DF2": {"apart": {"Rh(hfac)(CO)2*": "Rh to 5 Rh; C to 1 Rh (×5); O to 1 Rh (×2)"}, "along_the_path": {"before": {"eV_against_the_top_on_the_structures_mesh": -1.62, "parting_C8–H9_Å": 1.09, "bonded": "Rh to 5 Rh; C to 1 Rh (×5); O to 1 Rh (×2)"}, "top": {"eV_against_the_top_on_the_structures_mesh": 0.0, "parting_C8–H9_Å": 1.52, "bonded": "Rh to 5 Rh; C to 1 Rh (×3); O to 1 Rh; C to 2 Rh; H to 2 Rh"}, "after": {"eV_against_the_top_on_the_structures_mesh": -0.83, "parting_C8–H9_Å": 3.65, "bonded": "Rh to 5 Rh; C to 1 Rh (×3); O to 1 Rh; C to 3 Rh; H to 2 Rh"}}, "at_the_top": {"bonds_to_the_slab_Å": {"Rh1–Rh(s)": [2.68, 2.73, 2.73, 2.74, 2.78], "C2–Rh(s)": [1.98], "C4–Rh(s)": [2.01], "O6–Rh(s)": [2.05], "C7–Rh(s)": [2.18], "C8–Rh(s)": [2.1, 2.13], "H9–Rh(s)": [1.78, 1.87]}, "own_bonds_Å": {"Rh1–C2": 2.0, "C2–O3": 1.18, "Rh1–C4": 2.02, "C4–O5": 1.17, "O6–C7": 1.31, "C7–C8": 1.52, "C8–C10": 1.47, "Rh1–O11": 2.19, "C10–O11": 1.25, "C10–C12": 1.55, "C12–F13": 1.34, "C12–F14": 1.35, "C12–F15": 1.35, "C7–C16": 1.53, "C16–F17": 1.35, "C16–F18": 1.35, "C16–F19": 1.35}, "bader_charge_e": -0.81, "bader_charges_e": {"Rh1": 0.41, "C2": 0.84, "O3": -1.06, "C4": 0.86, "O5": -1.04, "O6": -0.98, "C7": 0.66, "C8": -0.23, "C10": 0.9, "O11": -1.02, "C12": 1.8, "F13": -0.61, "F14": -0.61, "F15": -0.62, "C16": 1.76, "F17": -0.62, "F18": -0.63, "F19": -0.61}, "work_function_eV": {"the_layer_alone": 5.75, "with_it": 6.14}, "wavenumbers_cm-1": "808i 36 47 49 49 57 64 74 79 84 90 117 131 138 176 184 195 204 211 217 251 274 319 330 345 356 368 381 394 442 458 463 479 491 510 559 567 621 641 672 707 734 790 915 958 1065 1080 1096 1117 1120 1187 1216 1227 1364 1497 1791 1856", "to_the_nearest_spectators_Å": ["F17–F(l) 2.65", "F18–F(l) 2.81"]}}, "notes": ["Rh(hfac)(CO)2* is bound differently on the clean face (Rh to 5 Rh; C to 1 Rh (×4); O to 1 Rh), so the two faces' values are of unlike states.", "The two faces' tops are bound in unlike ways, so their difference includes a change of path.", "In RPBE the reactant lies above the free molecule at this structure, so barriers and rates from that state mean little there."], "run_times": ["a search for a fragment's layers with the learned potential PET-MAD (218 atoms): 7,872 s on 16 vCPUs (AMD EPYC).", "anneals by molecular dynamics, and relaxations with a learned potential, and not DFT (148 atoms): 172 s on one shared H100.", "relaxations with a learned potential, and not DFT (148 atoms): 2 s on one shared H100.", "rev-vdW-DF2 relaxation of a slab in our DFT code, 4 runs (148 atoms): 246 to 557 s each on 16 vCPUs (AMD EPYC).", "rev-vdW-DF2 single point on a slab in our DFT code, with a search for lower electronic states, 3 runs (148 to 167 atoms): 111 to 984 s each on 16 vCPUs (AMD EPYC, Intel Xeon).", "a search for a fragment's poses with the learned potential PET-MAD (139 atoms): 3,197 s on 16 vCPUs (Intel Xeon).", "a search for a step's saddles with the learned potential PET-MAD, 2 runs (139 to 167 atoms): 1,799 to 2,450 s each on 16 vCPUs (AMD EPYC).", "a search for a fragment's poses among spectators with the learned potential PET-MAD (167 atoms): 2,651 s on 16 vCPUs (AMD EPYC).", "rev-vdW-DF2 search for a saddle and its ends in our DFT code, with the learned potential PET-MAD choosing the steps (167 atoms): 5,992 s on 16 vCPUs (AMD EPYC).", "r²SCAN+rVV10 single point on a slab in our DFT code, with a search for lower electronic states, 2 runs (148 to 167 atoms): 448 to 1,214 s each on 16 vCPUs (AMD EPYC, Intel Xeon).", "optB88-vdW single point on a slab in our DFT code, with a search for lower electronic states, 2 runs (148 to 167 atoms): 143 to 159 s each on 16 vCPUs (AMD EPYC).", "RPBE single point on a slab in our DFT code, with a search for lower electronic states, 2 runs (148 to 167 atoms): 106 to 233 s each on 16 vCPUs (AMD EPYC, Intel Xeon).", "rev-vdW-DF2 force constants of an adsorbate by finite differences in our DFT code, 4 runs (167 atoms): 1,583 to 3,354 s each on 16 vCPUs (AMD EPYC, Intel Xeon)."]}